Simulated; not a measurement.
{"series": "Cl at the O vacancy of amorphous In₂O₃ in a stack of amorphous HfO₂ on amorphous In₂O₃, by its depth at interface 1, amorphous In₂O₃ under amorphous HfO₂", "what_changes": "its depth, and with it the local bonds and strain, which differ from site to site", "about": "These values are gathered from the members' own records, and the series may have further members that aren't given here. A pair of members is compared in the methods that have both. The methods disagree on it if two put it in opposite orders, each by more than any stated margin, and it's otherwise too close to tell if one is within that margin. Signs are counted likewise. A percentage is null where the mean size is within the margin. Agreement between methods doesn't show that they're right.", "quantities": [{"quantity": "the binding energy against the free atoms or radicals, in eV, with the Fermi level at mid-gap in amorphous In₂O₃", "methods_and_checks": ["Plane-wave PAW DFT, with waves that fade out about a cutoff of 510 eV and end at 561, the one k-point (¼, ¼, ¼) and 0.01 eV of Gaussian smearing. The meta-GGA r²SCAN and the screened hybrid HSE06 each relaxed all the atoms, at a fixed lattice. The learned potential PET-MAD proposed the forms. Each defect is in its lowest held charge, and a group such as OH is whole unless a note says otherwise. A layer's band edges are calculated apart, in the same functional on a k-mesh, and lined up by the potential at its inner atoms. They are the bulk material's, and lack a thin layer's confinement, though a monolayer's are those of the lone sheet. A crystal's have r²SCAN's shift from spin–orbit coupling, which nothing else has, and a glass's lie in the tails of its bands. Against 10 measured activation energies of H₂'s reaction with dangling bonds and of the H's loss, with zero-point terms, HSE06 was 0.35 eV off on average (16% of their size). That missed our marks, but beat predicting no change between like cases. The others' mean misses were: HISS 0.36 eV (17%), r²SCAN 0.39 eV (18%). At the Si and Ge of a channel, its barriers counted from H₂ in the gas were on average 0.33 eV too low (21%), and its energies to free an H atom 0.48 eV too high (18%). Some of the measured barriers count from H₂ dissolved in the oxide, which could move that first error by 0.1 eV (6%) either way. Those are all in Si, SiGe, SiC or SiO₂, and no other material's, passivant's or step's energy was checked. r²SCAN's anharmonic X–H stretches were on average 2.6% from 12 measured ones, some of them on free surfaces. That failed our check, as it did no better between like cases than predicting no change. Against 10 measured levels of dangling bonds at Si and SiC under SiO₂, HSE06 was 0.58 eV off on average (28% of the gap). That failed our check, as it did no better between like cases than predicting no change. On Si its +1/0 levels were on average 0.31 eV too low (28%), and its 0/−1 levels 0.13 eV too high (12%). On SiC those of a C adatom over a second-layer C, which may not be the measured centre, were 2.01 eV too high (62%). Against 46 measured levels of main-group defects in bulk crystals, placed in the middle of such stacks' channels, HSE06 gave a value for 43, and was 0.13 eV off on average (7% of the gap). That missed our marks, but beat predicting no change between like cases. Against 24 measured levels of transition metals placed likewise, HSE06 was 0.18 eV off on average (13% of the gap). That passed our check. Against 9 measured levels in insulators, which are less surely assigned, HSE06 gave a value for 7, and was 0.54 eV off on average (8% of the insulator's calculated gap), mostly too low. That missed our marks, but beat predicting no change between like cases. Against 36 measured valence offsets at insulators, HSE06 was 0.73 eV off on average (36% of their size), mostly too low. That missed our marks, but beat predicting no change between like cases. HSE06's isotropic hyperfine couplings were a median of 22% from 9 measured ones. That missed our marks, but beat predicting no change between like cases."], "members": [{"member": "at a depth of 0.6 Å (O237, which was bonded to two In and one Hf)", "note": "At mid-gap HSE06 has the charge +2 when bare, and +1 with the passivant. "}, {"member": "at a depth of 1.3 Å (O91, which was bonded to three In and one Hf)", "note": "At mid-gap HSE06 has the charge +2 when bare, and +1 with the passivant. Bare: In r²SCAN charge +2 lies 0.88 eV lower, by its relaxation alone, once the defect has moved to a site nearby, which isn't counted here.", "HSE06": 0.06}, {"member": "at a depth of 2.4 Å (O130, which was bonded to four In)", "note": "At mid-gap HSE06 has the charge +2 when bare, and +3 with the passivant. With the passivant: In HSE06 these atoms have left their sites in the clean stack, by up to 1.9 Å: in charge +3 and +2, In29. The energies and levels of such a charge include that rearrangement. With the passivant: In charge +2 the atoms ended in different forms in HSE06 and r²SCAN, so part of their difference is one of structure.", "HISS": 0.4, "r²SCAN": 0.64}, {"member": "at a depth of 6.5 Å (O86, which was bonded to four In)", "note": "At mid-gap HSE06 has the charge +2 when bare, and +1 with the passivant.", "HSE06": 2.33, "HISS": 2.41, "r²SCAN": 2.98}]}, {"quantity": "the energy that passivation takes up, in eV, with atoms exchanged with their elements and the Fermi level at mid-gap in amorphous In₂O₃", "methods_and_checks": ["Plane-wave PAW DFT, with waves that fade out about a cutoff of 510 eV and end at 561, the one k-point (¼, ¼, ¼) and 0.01 eV of Gaussian smearing. The meta-GGA r²SCAN and the screened hybrid HSE06 each relaxed all the atoms, at a fixed lattice. The learned potential PET-MAD proposed the forms. Each defect is in its lowest held charge, and a group such as OH is whole unless a note says otherwise. A layer's band edges are calculated apart, in the same functional on a k-mesh, and lined up by the potential at its inner atoms. They are the bulk material's, and lack a thin layer's confinement, though a monolayer's are those of the lone sheet. A crystal's have r²SCAN's shift from spin–orbit coupling, which nothing else has, and a glass's lie in the tails of its bands. Against 10 measured activation energies of H₂'s reaction with dangling bonds and of the H's loss, with zero-point terms, HSE06 was 0.35 eV off on average (16% of their size). That missed our marks, but beat predicting no change between like cases. The others' mean misses were: HISS 0.36 eV (17%), r²SCAN 0.39 eV (18%). At the Si and Ge of a channel, its barriers counted from H₂ in the gas were on average 0.33 eV too low (21%), and its energies to free an H atom 0.48 eV too high (18%). Some of the measured barriers count from H₂ dissolved in the oxide, which could move that first error by 0.1 eV (6%) either way. Those are all in Si, SiGe, SiC or SiO₂, and no other material's, passivant's or step's energy was checked. r²SCAN's anharmonic X–H stretches were on average 2.6% from 12 measured ones, some of them on free surfaces. That failed our check, as it did no better between like cases than predicting no change. Against 10 measured levels of dangling bonds at Si and SiC under SiO₂, HSE06 was 0.58 eV off on average (28% of the gap). That failed our check, as it did no better between like cases than predicting no change. On Si its +1/0 levels were on average 0.31 eV too low (28%), and its 0/−1 levels 0.13 eV too high (12%). On SiC those of a C adatom over a second-layer C, which may not be the measured centre, were 2.01 eV too high (62%). Against 46 measured levels of main-group defects in bulk crystals, placed in the middle of such stacks' channels, HSE06 gave a value for 43, and was 0.13 eV off on average (7% of the gap). That missed our marks, but beat predicting no change between like cases. Against 24 measured levels of transition metals placed likewise, HSE06 was 0.18 eV off on average (13% of the gap). That passed our check. Against 9 measured levels in insulators, which are less surely assigned, HSE06 gave a value for 7, and was 0.54 eV off on average (8% of the insulator's calculated gap), mostly too low. That missed our marks, but beat predicting no change between like cases. Against 36 measured valence offsets at insulators, HSE06 was 0.73 eV off on average (36% of their size), mostly too low. That missed our marks, but beat predicting no change between like cases. HSE06's isotropic hyperfine couplings were a median of 22% from 9 measured ones. That missed our marks, but beat predicting no change between like cases."], "members": [{"member": "at a depth of 0.6 Å (O237, which was bonded to two In and one Hf)", "note": "At mid-gap HSE06 has the charge +2 when bare, and +1 with the passivant. "}, {"member": "at a depth of 1.3 Å (O91, which was bonded to three In and one Hf)", "note": "At mid-gap HSE06 has the charge +2 when bare, and +1 with the passivant. Bare: In r²SCAN charge +2 lies 0.88 eV lower, by its relaxation alone, once the defect has moved to a site nearby, which isn't counted here."}, {"member": "at a depth of 2.4 Å (O130, which was bonded to four In)", "note": "At mid-gap HSE06 has the charge +2 when bare, and +3 with the passivant. With the passivant: In HSE06 these atoms have left their sites in the clean stack, by up to 1.9 Å: in charge +3 and +2, In29. The energies and levels of such a charge include that rearrangement. With the passivant: In charge +2 the atoms ended in different forms in HSE06 and r²SCAN, so part of their difference is one of structure.", "r²SCAN": 0.65}, {"member": "at a depth of 6.5 Å (O86, which was bonded to four In)", "note": "At mid-gap HSE06 has the charge +2 when bare, and +1 with the passivant.", "r²SCAN": -1.69}]}]}